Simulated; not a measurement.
{"formula": "Ca3Pt6Si2", "space_group": "Im-3m", "property": "magnetic ground state among collinear orders", "method": {"name": "r²SCAN", "program": "dft", "known_error": "On metals with no moment on V to Ni or in an f shell in our tests, it told rightly whether a magnet has a net moment or is an antiferromagnet in 4 of 7, gave moments to 7 of 18 that have no magnetic order, and made weak magnets' moments several times too large. Its competing phases and elements may have used any of our builds. Put on one zero, their energies agreed within 0.13 meV per atom in nine of ten, but about one magnetic run in fifty ended in another state."}, "notes": ["The moments are spins alone, and a site's is that within a sphere whose radius is about 0.4 of its atom's shortest bond."], "caution": "Some of these results are doubtful; see the notes after them.", "structure": {"cell": {"a": 9.382}, "sites": [["Ca", "12e", 0.2965, 0, 0], ["Pt", "24h", 0, 0.3133, 0.3133], ["Si", "8c", 0.25, 0.25, 0.25]], "relaxed_in": "r²SCAN", "starting_structure": "a calculated one from the Alexandria database"}, "values": {"magnetic_order": "antiferromagnetic", "kind_of_order_is_decided_in_this_method": true, "net_moment_μB_per_formula_unit": 0.0, "site_moments_μB": {"Ca": [0.02, -0.02]}, "list_of_orders": [{"order": "the ground state's order (spins opposed in none of the Ca–Ca pairs at 3.82 Å and all at 5.41 Å)", "energy_meV_per_magnetic_atom": -2.2}, {"order": "spins opposed in 2/3 of the Ca–Ca pairs at 3.82 Å and half at 5.41 Å", "energy_meV_per_magnetic_atom": -1.4}, {"order": "parallel spins", "energy_meV_per_magnetic_atom": 0}]}, "ground_state": {"method": "r²SCAN", "program": "dft", "energy_above_hull_meV_per_atom": 71}, "notes_on_the_results": {"notes": ["By their coarse meshes of k-points, the list's energies can be several meV off.", "Spins are parallel out to 3.93 Å, and opposed in all of the Ca–Ca pairs at 5.41 Å and in none at 5.56 Å. Each spin is spread over several atoms or lies between them. The spin density's absolute value adds up to 0.44 μB per formula unit, and the moments within atomic spheres, without their signs, to 0.08. The state that counts as parallel spins has a net moment of 0.44 μB per formula unit. DFT often gives a metal weak moments that the real one lacks, so this one's may not be real.", "This is the lowest state found from 12 collinear starts. The list's distances and energies, per Ca, are from rougher runs with fewer k-points, on the structure relaxed from parallel spins. With the full k-points, and relaxed only where that promised a gain, this state lies 3.2 meV per Ca below parallel spins. Relaxing this order promised next to no gain, so its structure is the one to which the parallel start relaxed. Most of the moment lies outside the spheres of the atoms that count as magnetic, so these energies aren't couplings between those atoms' spins. The list leaves out the starts that lost their opposed spins, or that were compared only on other k-points. On the structure relaxed from parallel spins, this order lies 3.2 meV per Ca below them with the full k-points, and 3.0 below them with a finer mesh.", "Its bands and formation energy have no values with spin–orbit coupling, since the run with it ended with other moments than the run without, which may or may not be the coupling's doing."]}}